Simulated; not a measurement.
{"formula": "HgP2", "space_group": "P4_32_12", "property": "point defect", "of": {"defect": "Se on P's site", "site": ["P", "8b", 0.0181, 0.0192, 0.6257]}, "method": {"name": "HSE06 supercell at one k-point, with the atoms held where r²SCAN left them after a search in PBEsol, and corrected for its size", "program": "VASP 6.6.1, with our DFT code for the band gap and the permittivities, and pydefect 0.10.1 for the correction"}, "notes": ["VASP then ran HSE06 on three of the defect's structures and on the perfect cell, with the atoms held. Those are the states that were stable in r²SCAN or might become so, and the hybrid hasn't tested any other charge. The valence-band top is the perfect cell's highest level, moved by r²SCAN's step from its k-point to the true top, and the gap of 1.8 eV is HSE06's by our DFT code. These values leave out spin–orbit coupling, which hardly changes the ground state's gap.", "Only the nearest neighbours are listed, so longer bonds may be left out.", "The remaining notes are on the crystal's structure and ground state.", "The gap in r²SCAN is typically 20 to 30% too narrow, by our tests."], "caution": "Some of these results are doubtful; see the notes after them.", "structure": {"cell": {"a": 5.291, "c": 19.747}, "sites": [["Hg", "8b", 0.1294, 0.3486, 0.2047], ["P", "8b", 0.0181, 0.0192, 0.6257], ["P", "8b", 0.1892, 0.708, 0.4343]], "relaxed_in": "r²SCAN", "starting_structure": "a guess, made by putting other elements into another crystal's structure, and relaxing or resizing it with learned potentials"}, "values": {"host_band_gap_eV": 1.82, "stable_charges": [1, -1], "transition_levels": [{"charges": "+1/-1", "above_valence_band_eV": 1.44, "below_conduction_band_eV": 0.37}]}, "ground_state": {"method": "r²SCAN", "program": "our DFT code", "energy_above_hull_meV_per_atom": 0, "magnetic_order": "none"}, "notes_on_the_results": {"notes": ["Charges from +1 to −1 were calculated, in a supercell of 96 atoms whose images lie 10.6 Å apart. There, at one mean-value k-point, away from Γ, VASP relaxed 13 defect structures with PBEsol, and then, with r²SCAN, the best at each charge that the defect held. A relaxation stops, often at its first step in the second functional, once it is predicted to gain under 4 meV more in the first or 8 meV in the second, and that gain is counted. One that runs out of steps may have up to 50 meV left. The size correction (after Kumagai and Oba) uses a static permittivity of 15.4 to 15.8 by axis. Of two sites it is on the one that is lowest at a charge of +1, by 0.19 eV in PBEsol. Its other charges were started only there, and on another site its levels may differ.", "As the Fermi level rises through the gap, the defect's charge goes from +1 to −1. (+1/−1) lies 1.44 eV above the valence-band top and 0.37 eV below the conduction-band bottom. It takes more than one electron at once (negative U), and there the charge 0 lies 0.20 eV higher.", "Counting from the valence-band top, the study from r²SCAN's energies, in the same gap, has (+1/−1) at 1.36 eV.", "At a charge of +1, it has 2 P at 2.27 to 2.34 Å, where P had 2 P at 2.17 to 2.21 Å and 2 Hg at 2.61 Å (of which 2 Hg are now 2.94 to 2.99 Å away). At a charge of −1, it has 1 P at 2.27 Å and 1 Hg at 2.76 Å, where P had 2 P at 2.17 to 2.21 Å and 2 Hg at 2.61 Å (of which 1 Hg is now 2.86 Å away and 1 P is now 3.14 Å away), and lies 1.1 Å off the site.", "Another form of this crystal is 3 meV per atom lower, so this one may be unstable to a distortion that this supercell can't hold."], "on_the_method": {"known_error": "Twenty donors' levels were 0.13 eV from measured ones on average, but the eight deeper than 0.1 eV were 0.3 off and the worst 1.2."}}, "run_times": {"this_property": ["Our DFT code, r²SCAN single point (24 atoms, 18 k-points): 10 s on 4 vCPUs (AMD EPYC).", "Our DFT code, HSE06 single point with band energies (24 atoms, 36 k-points, bands at 2 k-points): 2.8 min on 32 vCPUs (Intel Xeon).", "Our DFT code, r²SCAN single point with band energies (24 atoms, 36 k-points, bands at 4 k-points): 19 s on 4 vCPUs (AMD EPYC).", "Our DFT code, r²SCAN DFPT Γ-point phonons, permittivity and Born charges with their ground state (24 atoms, 50 k-points, further k-points of its own for the field's response): 3.1 min on 16 vCPUs (AMD EPYC).", "pydefect, finite-size charge corrections, 14 runs: 2 to 3 s each on 4 vCPUs, summing to 33 s.", "Its runs, timed or not, include those on the perfect crystal, and the semilocal search for the defect's structures."]}}